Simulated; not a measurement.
{"formula": "CaTaRh2", "space_group": "P4/mmm", "property": "plasma frequency and Fermi velocity", "method": {"name": "r²SCAN", "program": "The DFT code and BoltzTraP2 26.3.1", "known_error": "In our tests on 28 metals, its plasma frequencies missed the measured ones by 13% in the median and were mostly too high, most of all in the magnets Fe and FeSn, at 1.7 and 2.6 times the measured."}, "notes": ["BoltzTraP2 interpolated the bands from 1650 irreducible k-points. The sums over the Fermi surface are at 300 K, without spin–orbit coupling. The plasma frequency is Drude's, unscreened. All electrons are taken to have one mean free path λ, which isn't calculated. Correlations that make electrons heavier are left out."], "structure": {"cell": {"a": 3.157, "c": 7.345}, "sites": [["Ca", "1a", 0, 0, 0], ["Ta", "1b", 0, 0, 0.5], ["Rh", "2h", 0.5, 0.5, 0.3012]], "relaxed_in": "r²SCAN", "starting_structure": "a calculated one from the Alexandria database"}, "values": {"plasma_frequency_eV": 4.13, "rms_fermi_velocity_1e5_m_per_s": 4.21, "resistivity_times_mean_free_path_1e-16_ohm_m2": 13.3, "lowest_plasma_frequency_eV": 3.9, "highest_plasma_frequency_eV": 4.24, "resistivity_times_mean_free_path_along_best_axis_1e-16_ohm_m2": 12.9, "resistivity_times_mean_free_path_along_worst_axis_1e-16_ohm_m2": 13.5}, "ground_state": {"method": "r²SCAN", "program": "dft", "energy_above_hull_meV_per_atom": 0, "magnetic_order": "none"}, "notes_on_the_results": {"notes": ["The plasma frequency is 4.24 eV in the ab plane and 3.90 along c, with a root mean square of 4.13. On their own k-mesh, these sums have 0.67 states per eV and atom at the Fermi level.", "The resistivity times λ is 13.5 × 10⁻¹⁶ Ω m² in the ab plane and 12.9 along c, with a harmonic mean of 13.3."]}, "run_times": {"this_property": ["r²SCAN single point with band energies, 6 runs (4 atoms, 588 k-points): from 9 s (bands at 105 k-points) to 16 s (bands at 320 k-points) on 4 vCPUs (AMD EPYC), summing to 79 s.", "r²SCAN single point with band energies (4 atoms, 588 k-points, bands at 1,650 k-points): 11 s on 16 vCPUs (AMD EPYC).", "BoltzTraP2, band interpolation and Boltzmann transport, 4 runs (4 atoms, 3 bands): from 5 s (105 irreducible k-points) to 18 s (1,650 irreducible k-points) on 4 vCPUs (AMD EPYC), summing to 36 s.", "Together these used 11 vCPU-minutes."]}}